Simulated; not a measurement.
{"formula": "Y2Sc5Ni3", "space_group": "Cmc2_1", "property": "Bader charges", "method": {"name": "r²SCAN, with Bader's analysis of the density", "program": "our DFT code", "known_error": "In our tests on over 100 crystals, our DFT code's and VASP's mean charges of an element differed by 0.01 e in the median, and by about 0.3 e at most, in perchlorates, where our DFT code's match a calculation with all the electrons."}, "notes": ["Sites are numbered by element in the order of the structure's list, and are given only where an element's atoms differ by 0.05 e or more.", "A Bader charge is not an oxidation state: in a salt it's usually smaller, and in an alloy it also counts how the atoms share the space.", "Our own script averages the atoms' charges, and gives any maximum of the density on a bond between two like atoms of a non-metal or metalloid to those atoms.", "Electrons between the atoms, as in an electride, count as an atom's unless the density has a maximum there."], "caution": "The crystal's structure or ground state is in some doubt; see the notes after the results.", "values": {"mean_charges_e": {"Y": 1.31, "Sc": 1.03, "Ni": -2.59}, "charges_of_unlike_sites_e": {"Y1": 1.4, "Y2": 1.22, "Sc1": 0.9, "Sc2": 0.59, "Sc3": 1.29, "Sc4": 1.16, "Sc5": 1.19, "Ni1": -2.63, "Ni2": -2.62, "Ni3": -2.52}, "mean_basin_volumes_Å3": {"Y": 18.9, "Sc": 16.6, "Ni": 31.1}}, "structure": {"cell": {"a": 3.473, "b": 28.946, "c": 8.518}, "sites": [["Y", "4a", 0, 0.0207, 0], ["Y", "4a", 0, 0.3265, 0.0677], ["Sc", "4a", 0, 0.0878, 0.3355], ["Sc", "4a", 0, 0.1993, 0.2345], ["Sc", "4a", 0, 0.214, 0.8734], ["Sc", "4a", 0, 0.3731, 0.517], ["Sc", "4a", 0, 0.4361, 0.1886], ["Ni", "4a", 0, 0.1219, 0.7889], ["Ni", "4a", 0, 0.2552, 0.5693], ["Ni", "4a", 0, 0.4754, 0.7747]], "relaxed_in": "r²SCAN", "starting_structure": "a calculated one from the Alexandria database"}, "ground_state": {"method": "r²SCAN", "program": "our DFT code", "energy_above_hull_meV_per_atom": 53, "magnetic_order": "antiferromagnetic", "kind_of_order_is_decided_in_this_method": false}, "notes_on_the_results": {"notes": ["The remaining notes are on the crystal's structure and ground state.", "The magnetic order is undecided, since the lowest states are too close to rank with confidence. DFT often gives a metal weak moments that the real one lacks, so this one's may not be real."]}, "run_times": {"this_property": ["Our DFT code, r²SCAN single point with Bader charges (40 atoms, 160 k-points, spin-polarised): 41 min on 16 vCPUs (Intel Xeon)."]}}